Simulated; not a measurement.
{"formula": "Sc2SiSe", "space_group": "P4/mmm", "property": "electric field gradients and quadrupole couplings", "method": {"name": "r²SCAN", "program": "dft", "known_error": "In our tests on 74 crystals, 83 quadrupole couplings of various elements lay typically 10% from the measured ones, and within 25% four times in five, though small ones can be far off."}, "notes": ["The gradients are for atoms at rest. Vzz is the tensor's principal value of largest size. A coupling is the size of eQVzz/h, for the isotope's tabulated quadrupole moment Q (Stone, IAEA, INDC(NDS)-0833, 2021). A site's number counts its element's sites in the structure's order."], "caution": "Some of these results are doubtful; see the notes after them.", "values": {"sites": {"Sc1": {"Vzz_1e21_V_per_m2": -4.21, "asymmetry": 0.0, "Vzz_axis": "along c (towards a neighbouring Si)", "isotope": "45Sc", "quadrupole_coupling_size_MHz": 22.4, "highest_NQR_line_MHz": 4.79}, "Sc2": {"Vzz_1e21_V_per_m2": 3.13, "asymmetry": 0.0, "Vzz_axis": "along c (towards a neighbouring Se)", "isotope": "45Sc", "quadrupole_coupling_size_MHz": 16.7, "highest_NQR_line_MHz": 3.57}, "Si": {"Vzz_1e21_V_per_m2": -0.6, "asymmetry": 0.0}, "Se": {"Vzz_1e21_V_per_m2": -3.27, "asymmetry": 0.0}}}, "structure": {"cell": {"a": 3.87, "c": 5.448}, "sites": [["Sc", "1a", 0, 0, 0], ["Sc", "1d", 0.5, 0.5, 0.5], ["Si", "1b", 0, 0, 0.5], ["Se", "1c", 0.5, 0.5, 0]], "relaxed_in": "r²SCAN", "starting_structure": "a calculated one from the Alexandria database"}, "ground_state": {"method": "r²SCAN", "program": "dft", "energy_above_hull_meV_per_atom": 70, "magnetic_order": "none"}, "notes_on_the_results": {"notes": ["At Si and Se, a coarser mesh of k-points may change the gradient by up to a quarter, or by 0.04 × 10²¹ V/m² where it is small.", "The remaining notes are on the crystal's structure and ground state.", "Another structure of this formula, one from Alexandria in space group Cmcm, lies 67 meV per atom below the crystal."]}, "run_times": {"this_property": ["r²SCAN single point with electric field gradients (4 atoms, 12,348 k-points): 11 s on 16 vCPUs (Intel Xeon).", "r²SCAN single point with electric field gradients (4 atoms, 4,840 k-points): 23 s on 4 vCPUs (Intel Xeon).", "Together these used 4.5 vCPU-minutes."]}}